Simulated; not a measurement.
{"formula": "NbO2F", "space_group": "Amm2", "property": "Bader charges", "method": {"name": "r²SCAN, with Bader's analysis of the density", "program": "our DFT code", "known_error": "In our tests on over 100 crystals, our DFT code's and VASP's mean charges of an element differed by 0.01 e in the median, and by about 0.3 e at most, in perchlorates, where our DFT code's match a calculation with all the electrons."}, "notes": ["A Bader charge is not an oxidation state: in a salt it's usually smaller, and in an alloy it also counts how the atoms share the space.", "Our own script averages the atoms' charges, and gives any maximum of the density on a bond between two like atoms of a non-metal or metalloid to those atoms.", "The remaining notes are on the crystal's structure and ground state.", "The gap in r²SCAN is typically 20 to 30% too narrow, by our tests."], "values": {"mean_charges_e": {"Nb": 2.97, "O": -1.12, "F": -0.73}, "mean_basin_volumes_Å3": {"Nb": 9.1, "O": 16.7, "F": 14.5}}, "structure": {"cell": {"a": 3.932, "b": 7.661, "c": 8.027}, "sites": [["Nb", "2a", 0, 0, 0], ["Nb", "2a", 0, 0, 0.4742], ["O", "2a", 0, 0, 0.2242], ["O", "2b", 0.5, 0, 0.4815], ["O", "4d", 0, 0.2449, 0.9686], ["F", "2a", 0, 0, 0.7271], ["F", "2b", 0.5, 0, 0.9612]], "relaxed_in": "r²SCAN", "starting_structure": "a calculated one from the Materials Project"}, "ground_state": {"method": "r²SCAN", "program": "our DFT code", "energy_above_hull_meV_per_atom": 110, "magnetic_order": "none"}, "notes_on_the_results": {"notes": ["The basins leave out 6% of the cell, where the density is under 0.001 electrons per bohr³.", "The remaining notes are on the crystal's structure and ground state.", "The crystal lies 110 meV per atom above another structure of this formula, one from our own calculations in space group P3_121."]}, "run_times": {"this_property": ["Our DFT code, r²SCAN single point with Bader charges (8 atoms, 300 k-points): 28 s on 4 vCPUs (Intel Xeon)."]}}